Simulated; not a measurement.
{"formula": "ZrMnSi2", "space_group": "Pbam", "property": "Bader charges", "method": {"name": "r²SCAN, with Bader's analysis of the density", "program": "our DFT code", "known_error": "In our tests on over 100 crystals, our DFT code's and VASP's mean charges of an element differed by 0.01 e in the median, and by about 0.3 e at most, in perchlorates, where our DFT code's match a calculation with all the electrons."}, "notes": ["Sites are numbered by element in the order of the structure's list, and are given only where an element's atoms differ by 0.05 e or more.", "A Bader charge is not an oxidation state: in a salt it's usually smaller, and in an alloy it also counts how the atoms share the space.", "Our own script averages the atoms' charges, and gives any maximum of the density on a bond between two like atoms of a non-metal or metalloid to those atoms.", "Electrons between the atoms, as in an electride, count as an atom's unless the density has a maximum there.", "The remaining notes are on the crystal's structure and ground state.", "r²SCAN can give a metal moments that are too large, or that the real one lacks, and can choose the wrong order."], "caution": "The crystal's structure or ground state is in some doubt; see the notes after the results.", "values": {"mean_charges_e": {"Zr": 1.47, "Mn": 0.08, "Si": -0.78}, "charges_of_unlike_sites_e": {"Mn1": 0.03, "Mn2": 0.1, "Si1": -1.2, "Si2": -1.12, "Si3": -0.69, "Si4": -0.38, "Si5": -0.63}, "mean_basin_volumes_Å3": {"Zr": 13.6, "Mn": 11.9, "Si": 17.0}}, "structure": {"cell": {"a": 9.148, "b": 9.911, "c": 7.875}, "sites": [["Zr", "4g", 0.1674, 0.1795, 0], ["Zr", "8i", 0.1736, 0.4525, 0.2468], ["Mn", "4e", 0, 0, 0.2428], ["Mn", "8i", 0.0859, 0.7505, 0.2532], ["Si", "4g", 0.0395, 0.6179, 0], ["Si", "4g", 0.125, 0.8932, 0], ["Si", "4h", 0.0361, 0.6168, 0.5], ["Si", "4h", 0.1054, 0.9049, 0.5], ["Si", "8i", 0.1619, 0.1799, 0.3505]], "relaxed_in": "r²SCAN", "starting_structure": "a calculated one from the Materials Project"}, "ground_state": {"method": "r²SCAN", "program": "our DFT code", "energy_above_hull_meV_per_atom": 8, "magnetic_order": "antiferromagnetic"}, "notes_on_the_results": {"notes": ["The remaining notes are on the crystal's structure and ground state.", "In its magnetic order, a distortion shifts atoms by up to 0.02 Å, which is averaged out in the structure that is given."]}, "run_times": {"this_property": ["Our DFT code, r²SCAN single point with Bader charges (96 atoms, 64 k-points, spin-polarised): 19 min on 16 vCPUs (AMD EPYC)."]}}